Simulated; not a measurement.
{"formula": "Zr2CuSi4", "space_group": "Cmcm", "property": "vacancy", "of": {"defect": "Cu vacancy", "charge": 0}, "method": {"name": "r²SCAN supercell, relaxed in a fixed cell", "program": "dft", "known_error": "In 25 pure metals the vacancy's energy was 0.3 eV from the measured one on average and up to 1.1 eV off; no alloy or metallic compound was checked, and of magnetic compounds only two oxides, whose O vacancies were 0.3 and 0.9 eV too high."}, "notes": ["It is in a supercell of 70 atoms that repeats every 8.2 Å.", "In the compound the chemical potential of Cu is at most its element's, and wherever it is lower, the vacancy costs less by as much."], "values": {"formation_energy_with_its_atom_put_in_its_element_eV": 1.42, "the_same_with_no_atom_moved_eV": 1.59, "element_as": "fcc Cu (space group Fm-3m)", "change_of_net_moment_muB": 0.0}, "structure": {"cell": {"a": 3.692, "b": 32.987, "c": 3.678}, "sites": [["Zr", "4c", 0, 0.047, 0.25], ["Zr", "4c", 0, 0.3232, 0.25], ["Cu", "4c", 0, 0.75, 0.25], ["Si", "4c", 0, 0.2043, 0.25], ["Si", "4c", 0, 0.4765, 0.25], ["Si", "4c", 0, 0.6125, 0.25], ["Si", "4c", 0, 0.8872, 0.25]], "relaxed_in": "r²SCAN", "starting_structure": "a calculated one from the Materials Project"}, "ground_state": {"method": "r²SCAN", "program": "dft", "energy_above_hull_meV_per_atom": 6, "magnetic_order": "none"}, "notes_on_the_results": {"notes": ["Relaxing moves the nearest atoms: 4 Si by 0.15 Å inwards; 4 Cu by 0.03 Å outwards.", "A learned potential (PET-OMat) gave DFT its first guess, and found no other low minimum by pushing the atoms around this vacancy."]}, "run_times": {"this_property": ["The learned potential PET-OMat, relaxations of a supercell with a vacancy (69 atoms, 1 defect position): 38 s on 16 vCPUs (AMD EPYC).", "r²SCAN relaxation in a fixed cell, 2 runs (16 k-points, 4 steps): 54 s (69 atoms) and 70 s (70 atoms) on 16 vCPUs (AMD EPYC).", "r²SCAN single point, 5 runs: from 31 s (14 atoms, 735 k-points) to 3.9 min (69 atoms, 147 k-points) on 16 vCPUs (AMD EPYC), summing to 7.2 min.", "r²SCAN single point (14 atoms, 80 k-points): 15 s on 4 vCPUs (AMD EPYC).", "Together these used 2.7 vCPU-hours.", "Its runs, timed or not, include those on the perfect crystal, but not any shared ones behind its element's energy."]}}